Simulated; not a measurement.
{"material": "amorphous SiO₂/largely crystalline HfO₂ with an oxide layer of 75% Y and 25% Ga", "family": "dipole layers between amorphous silica and largely crystalline hafnia", "design": {"dopant": "Ga", "codopant": "Y", "share": 75}, "added_cations_1e14_per_cm2": {"Ga": 1.81, "Y": 5.44}, "method": "Learned potentials made this structure. NEP89 quenched the two films, and PET-MAD relaxed them, and then, with every mass set to 25 u, melted the middle of the stack at 5000 K, held it at 3200 K for 4.5 ps, cooled it to 1400 K in 9 ps and then to 100 K, and relaxed it. r²SCAN at 500 eV (PAW, Γ point, dipole correction) then relaxed it for up to 12 steps, towards 0.12 eV/Å. Atoms tagged 0 stayed where the potentials put them, and those tagged 2 moved as one body. The undoped stacks' and crystalline oxides' values were calculated beforehand in the DFT code, with the same PAW files. A threshold shift is the vacuum step of a blank, which is the same stack with a layer of HfO₂, less this stack's.", "check_against_measurements": "This method missed its check: for six elements, differences between mean shifts were 0.32 V off, where 0.25 was allowed and predicting no change gives 0.44. That supports a large change's direction, and not its size. The other quantities are unchecked. No measured shift was compared for Ga. Measured with Y alone, in other stacks: −0.14 V for 0.1 nm of its oxide, and −0.22 V for 0.7 nm (Zheng et al., IEEE Transactions on Electron Devices, 2022).", "limits": "There is no silicon channel, gate metal or fixed charge, and the layer was put at the interface by hand. The potentials have no explicit long-range electrostatics. PET-MAD's energies favour large dipoles more than r²SCAN's do, so it probably exaggerates differences between layers. The slab's free faces can set its gap. The melt's height is fixed by an assumed volume for each oxide, which the added thickness mostly repeats.", "note": "This is one small glass. Its step scatters from glass to glass by 0.6 to 1.2 V, depending on the layer, so only the mean of many is a prediction. A state's shares are as the DFT code divides it among the atoms, and another division would give other shares.", "zero_of_the_shifts": "The blank only adds HfO₂ to HfO₂, which should shift nothing, yet its vacuum step lies 0.26 ± 0.05 V from that of the stack with no layer, for an unknown cause. So the zero of these shifts is unsure by about that much, and those from the blank were mostly more negative than the measured ones. This layer's mean shift is negative from the blank and positive from the stack with no layer, so the calculation doesn't show which way it moves a threshold.", "threshold_shift_of_all_cells_V": {"mean": -0.229, "standard_error": 0.067, "cells": 128, "mean_from_the_stack_with_no_layer": 0.036}, "r2SCAN": {"vacuum_step_hafnia_less_silica_eV": -0.696, "slab_gap_eV": 4.445, "highest_filled_state_shares": {"O": 0.94, "Si": 0.0, "Hf": 0.02, "Y": 0.02, "Ga": 0.02}, "lowest_empty_state_shares": {"O": 0.6, "Si": 0.07, "Hf": 0.12, "Y": 0.15, "Ga": 0.05}, "threshold_shift_V": -1.126, "largest_force_left_eV_per_angstrom": 0.11, "dopants": {"Ga": {"effective_coordination_number": 3.89, "oxygen_bond_angstrom": 1.862, "share_of_its_oxygens_on_Si": 0.12, "share_of_its_oxygens_on_Hf": 0.62}, "Y": {"effective_coordination_number": 4.95, "oxygen_bond_angstrom": 2.25, "share_of_its_oxygens_on_Si": 0.41, "share_of_its_oxygens_on_Hf": 0.63}}, "Si_O_Si_bridges": 43, "oxygens_on_one_Si": 10, "O_O_bonds": 0}, "structure_from_the_learned_potentials": {"cell_angstrom": [10.5, 10.5, 29.0], "elements": "O O Si O O O O O O Si Si Si Si O O Si O Si O O O Si Si O O Si O O Si O O O O Si O Si Si O O Si O O O O O O O O Si O O O Si O O O O Si Si Si Si O Si Si O O O O O Si O O Hf O O Hf O Hf Hf O O O Hf Hf O O Hf O Hf O Hf O O O Hf O Hf O O O O O Hf O O O O O O O O O O O O O O O O Hf O O Hf Hf O O O Hf O O Hf Hf O O O Hf O O Hf Hf O Hf Hf Hf O Y Ga Y Y Y Ga O O O O Y O O O O O O O Y", "tags": "11001001010010001110111011101010100111100110100101100101011000010011101021212121212121112222221211111221222211121111211111121122221122221221212211111111111111111111", "positions_angstrom": [[0.05, 4.753, 11.111], [4.358, 8.643, 9.886], [0.344, 5.976, 6.213], [9.718, 9.804, 5.402], [3.299, 3.998, 14.991], [4.152, 6.838, 7.9], [7.251, 0.693, 5.286], [8.101, 3.946, 11.624], [0.529, 8.757, 7.52], [7.217, 0.052, 11.414], [0.458, 9.596, 8.892], [3.5, 6.407, 6.473], [4.32, 6.093, 11.495], [6.832, 5.11, 6.763], [0.654, 3.058, 7.945], [5.507, 4.121, 6.631], [6.951, 10.435, 9.805], [9.266, 8.639, 11.212], [7.375, 5.155, 9.094], [6.113, 8.684, 7.906], [1.439, 1.992, 10.678], [5.898, 4.422, 9.418], [6.788, 7.871, 12.415], [4.323, 5.068, 6.016], [8.477, 0.307, 17.83], [1.128, 0.506, 14.956], [6.926, 1.503, 12.089], [5.189, 3.599, 8.139], [0.488, 2.089, 9.275], [5.562, 2.706, 5.759], [5.475, 6.928, 12.255], [8.28, 10.356, 7.489], [6.301, 9.466, 12.286], [6.818, 10.139, 8.172], [4.544, 0.043, 5.37], [1.073, 2.066, 12.313], [3.392, 3.597, 13.397], [3.198, 9.516, 12.12], [9.669, 9.046, 9.692], [5.759, 1.071, 5.923], [3.595, 9.379, 7.52], [4.973, 8.011, 17.944], [5.902, 3.286, 10.571], [9.48, 6.137, 7.143], [4.155, 2.246, 13.102], [8.721, 3.647, 7.493], [3.735, 7.748, 5.511], [1.734, 9.126, 9.854], [0.486, 8.895, 5.886], [9.561, 2.537, 9.897], [7.884, 7.727, 11.207], [1.92, 6.02, 6.691], [4.563, 8.34, 8.324], [10.019, 2.47, 12.42], [1.916, 9.595, 5.441], [4.906, 5.542, 10.106], [0.292, 7.362, 5.317], [2.996, 8.713, 10.79], [6.739, 3.126, 11.94], [8.717, 0.44, 6.018], [3.476, 9.358, 5.892], [0.119, 4.393, 5.734], [10.071, 3.192, 6.728], [9.568, 3.508, 11.223], [9.642, 1.796, 6.016], [0.574, 0.648, 8.516], [2.951, 7.04, 11.238], [1.363, 0.802, 13.283], [1.212, 6.119, 14.446], [8.234, 5.179, 7.63], [8.74, 10.09, 11.828], [5.866, 0.78, 7.519], [6.601, 5.92, 22.188], [8.768, 8.035, 18.918], [4.852, 7.033, 21.897], [6.87, 7.1, 18.553], [6.6, 4.547, 23.66], [4.743, 4.223, 19.581], [1.354, 3.256, 23.288], [6.552, 3.811, 15.906], [3.103, 4.547, 23.658], [6.616, 0.542, 19.986], [8.352, 8.506, 23.284], [4.771, 4.534, 16.266], [1.355, 9.762, 21.701], [1.143, 3.033, 17.612], [8.366, 4.177, 19.519], [8.31, 5.616, 18.07], [3.101, 5.92, 22.185], [3.102, 9.797, 23.66], [10.102, 0.673, 22.184], [10.102, 4.55, 23.66], [3.102, 2.106, 23.714], [6.602, 7.356, 23.712], [1.511, 9.708, 19.639], [1.354, 4.511, 21.704], [10.113, 6.691, 18.237], [10.131, 5.576, 20.005], [6.546, 5.714, 20.033], [1.055, 7.988, 18.753], [3.038, 5.663, 20.036], [8.35, 4.511, 21.705], [8.352, 3.256, 23.287], [1.231, 0.312, 18.017], [10.102, 2.108, 23.712], [3.101, 7.356, 23.71], [4.852, 1.785, 21.897], [10.102, 7.359, 23.712], [4.588, 5.554, 18.005], [7.226, 7.982, 16.669], [6.57, 8.552, 19.868], [8.35, 9.761, 21.7], [9.142, 4.665, 14.879], [10.094, 0.245, 20.004], [3.049, 3.114, 19.601], [1.76, 3.385, 13.083], [8.352, 7.036, 21.896], [10.184, 2.99, 19.766], [3.236, 8.478, 19.727], [7.282, 5.114, 14.582], [3.14, 0.445, 19.992], [6.54, 3.228, 19.57], [10.133, 1.668, 18.146], [6.602, 0.67, 22.187], [5.596, 6.208, 15.439], [2.804, 7.625, 16.437], [10.101, 9.799, 23.653], [1.353, 8.506, 23.284], [4.852, 9.758, 21.703], [1.354, 1.788, 21.897], [8.24, 9.836, 19.604], [1.36, 4.2, 19.495], [4.853, 4.509, 21.702], [6.603, 2.106, 23.713], [6.603, 9.797, 23.659], [4.852, 8.504, 23.286], [4.913, 0.338, 17.894], [8.352, 1.787, 21.896], [3.102, 0.67, 22.188], [3.011, 7.017, 18.363], [1.352, 7.036, 21.895], [4.887, 9.669, 19.494], [10.101, 5.922, 22.188], [4.853, 3.255, 23.286], [4.706, 3.04, 17.638], [8.685, 8.638, 15.332], [1.256, 7.651, 15.505], [6.628, 1.818, 17.896], [4.045, 0.12, 13.74], [3.055, 1.537, 17.808], [5.372, 8.023, 16.061], [10.062, 7.329, 16.292], [5.27, 9.37, 14.929], [8.559, 2.931, 17.875], [1.367, 5.559, 17.889], [0.589, 4.006, 15.495], [3.653, 4.953, 12.462], [6.295, 3.994, 13.234], [0.524, 9.451, 15.05], [0.146, 1.64, 15.599], [10.407, 7.924, 12.059], [7.56, 7.389, 13.793], [2.663, 0.636, 15.494], [1.072, 6.157, 12.313]]}, "structure_after_r2SCAN": {"cell_angstrom": [10.5, 10.5, 29.0], "elements": "O O Si O O O O O O Si Si Si Si O O Si O Si O O O Si Si O O Si O O Si O O O O Si O Si Si O O Si O O O O O O O O Si O O O Si O O O O Si Si Si Si O Si Si O O O O O Si O O Hf O O Hf O Hf Hf O O O Hf Hf O O Hf O Hf O Hf O O O Hf O Hf O O O O O Hf O O O O O O O O O O O O O O O O Hf O O Hf Hf O O O Hf O O Hf Hf O O O Hf O O Hf Hf O Hf Hf Hf O Y Ga Y Y Y Ga O O O O Y O O O O O O O Y", "tags": "11001001010010001110111011101010100111100110100101100101011000010011101021212121212121112222221211111221222211121111211111121122221122221221212211111111111111111111", "positions_angstrom": [[-0.054, 4.711, 10.829], [4.351, 8.678, 9.876], [0.344, 5.976, 6.213], [9.718, 9.804, 5.402], [3.187, 3.978, 14.745], [4.152, 6.838, 7.9], [7.251, 0.693, 5.286], [8.033, 3.959, 11.54], [0.529, 8.757, 7.52], [7.202, 0.075, 11.381], [0.458, 9.596, 8.892], [3.5, 6.407, 6.473], [4.3, 6.108, 11.376], [6.832, 5.11, 6.763], [0.654, 3.058, 7.945], [5.507, 4.121, 6.631], [6.953, 10.482, 9.776], [9.203, 8.623, 11.138], [7.396, 5.138, 9.088], [6.113, 8.684, 7.906], [1.411, 2.045, 10.566], [5.914, 4.412, 9.398], [6.73, 7.905, 12.302], [4.323, 5.068, 6.016], [8.404, 0.046, 17.186], [1.05, 0.488, 14.689], [6.917, 1.518, 12.078], [5.189, 3.599, 8.139], [0.436, 2.082, 9.231], [5.562, 2.706, 5.759], [5.401, 6.984, 12.149], [8.28, 10.356, 7.489], [6.23, 9.494, 12.169], [6.818, 10.139, 8.172], [4.544, 0.043, 5.37], [0.991, 2.108, 12.159], [3.32, 3.588, 13.164], [3.125, 9.391, 12.132], [9.633, 9.087, 9.645], [5.759, 1.071, 5.923], [3.595, 9.379, 7.52], [4.854, 7.936, 17.556], [5.855, 3.265, 10.534], [9.48, 6.137, 7.143], [4.11, 2.25, 12.892], [8.721, 3.647, 7.493], [3.735, 7.748, 5.511], [1.722, 9.123, 9.832], [0.486, 8.895, 5.886], [9.459, 2.431, 9.809], [7.799, 7.758, 11.064], [1.92, 6.02, 6.691], [4.563, 8.34, 8.324], [9.946, 2.504, 12.295], [1.916, 9.595, 5.441], [4.944, 5.568, 10.018], [0.292, 7.362, 5.317], [2.97, 8.676, 10.75], [6.684, 3.136, 11.908], [8.717, 0.44, 6.018], [3.476, 9.358, 5.892], [0.119, 4.393, 5.734], [10.071, 3.192, 6.728], [9.466, 3.487, 11.07], [9.642, 1.796, 6.016], [0.574, 0.648, 8.516], [2.913, 7.001, 11.068], [1.298, 0.819, 13.052], [1.177, 6.12, 14.151], [8.234, 5.179, 7.63], [8.7, 10.057, 11.82], [5.866, 0.78, 7.519], [6.455, 5.847, 21.702], [8.654, 7.906, 18.582], [4.706, 6.96, 21.411], [6.746, 7.003, 18.186], [6.454, 4.474, 23.174], [4.635, 4.14, 19.131], [1.208, 3.183, 22.802], [6.605, 3.898, 15.731], [2.957, 4.474, 23.173], [6.527, 0.479, 19.475], [8.207, 8.433, 22.798], [4.759, 4.506, 15.885], [1.209, 9.688, 21.215], [1.106, 2.916, 17.238], [8.292, 4.036, 19.06], [8.178, 5.501, 17.64], [2.955, 5.847, 21.699], [2.956, 9.724, 23.174], [9.956, 0.6, 21.698], [9.956, 4.476, 23.174], [2.956, 2.033, 23.228], [6.456, 7.283, 23.227], [1.372, 9.597, 19.17], [1.208, 4.438, 21.218], [9.957, 6.609, 17.774], [10.015, 5.471, 19.529], [6.35, 5.618, 19.592], [0.929, 7.84, 18.356], [2.852, 5.597, 19.545], [8.204, 4.438, 21.219], [8.207, 3.183, 22.801], [1.133, 0.174, 17.542], [9.956, 2.035, 23.226], [2.955, 7.283, 23.224], [4.706, 1.712, 21.411], [9.956, 7.286, 23.226], [4.45, 5.492, 17.579], [7.142, 7.847, 16.353], [6.451, 8.495, 19.448], [8.205, 9.688, 21.214], [9.185, 4.712, 14.651], [9.944, 0.17, 19.491], [2.943, 3.044, 19.204], [1.693, 3.435, 12.854], [8.206, 6.963, 21.41], [10.084, 2.894, 19.291], [3.103, 8.412, 19.266], [7.354, 5.222, 14.427], [2.994, 0.36, 19.522], [6.432, 3.154, 19.108], [10.058, 1.546, 17.606], [6.456, 0.597, 21.701], [5.461, 6.222, 15.085], [2.661, 7.682, 16.037], [9.956, 9.726, 23.167], [1.207, 8.433, 22.798], [4.706, 9.685, 21.217], [1.208, 1.715, 21.411], [8.119, 9.75, 19.11], [1.241, 4.117, 19.039], [4.707, 4.436, 21.216], [6.457, 2.033, 23.227], [6.457, 9.724, 23.173], [4.707, 8.431, 22.8], [4.805, 0.261, 17.452], [8.206, 1.714, 21.41], [2.956, 0.598, 21.702], [2.886, 6.968, 17.902], [1.206, 6.963, 21.409], [4.762, 9.588, 19.034], [9.955, 5.848, 21.702], [4.707, 3.182, 22.8], [4.602, 2.966, 17.208], [8.548, 8.964, 15.272], [1.099, 7.701, 15.124], [6.488, 1.754, 17.424], [4.058, 0.125, 13.574], [2.956, 1.47, 17.444], [5.331, 7.999, 15.707], [9.909, 7.423, 15.914], [5.389, 9.488, 14.754], [8.446, 2.744, 17.451], [1.169, 5.436, 17.307], [0.67, 4.153, 15.288], [3.629, 4.938, 12.276], [6.245, 4.048, 13.163], [0.432, 9.464, 14.722], [0.01, 1.548, 15.354], [10.352, 7.852, 11.909], [7.525, 7.449, 13.649], [2.59, 0.64, 15.213], [1.006, 6.079, 12.047]]}, "run_times": ["melt and quench of 2 cells with the learned potential PET-MAD, 64 runs (164 atoms): 2,831 to 5,038 s each on 4 vCPUs (AMD EPYC, Intel Xeon).", "r²SCAN relaxation, 128 runs (164 atoms): 103 to 878 s each on 16 vCPUs (AMD EPYC, Intel Xeon).", "HSE06 single point, 4 runs (164 atoms): 434 to 702 s each on 16 vCPUs (AMD EPYC, Intel Xeon)."]}